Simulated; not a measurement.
{"formula": "Ba3ZnFe2O9", "space_group": "P-3m1", "property": "optical response and colour of a metal", "method": {"name": "r²SCAN+U (U = 2.5 eV on Fe)", "program": "dft", "known_error": "In our tests on 21 metals, its reflectance near 633 nm missed the measured one by 4 percentage points in the median, but by 19 to 28 in copper, TiN and AuAl₂, and in an earlier test by 38 in VN."}, "notes": ["The spectrum is that of independent particles, without local fields or spin–orbit coupling. The free electrons' damping isn't calculated, but taken as 0.1 eV. The transitions between bands are smeared by 0.1 eV, and their lifetimes, which would smooth peaks and dips, are left out.", "A reflectance is a flat surface's at normal incidence, and the colour is that of its mirror reflection in daylight. They and ε are means over polarisations. The film is free-standing and has that mean ε, and the sunlight is AM1.5G. The sphere is far smaller than the wavelength, and a value for a range is a mean over photon energy. The dip is the lowest clear local minimum from 390 to 750 nm, and its place is only rough.", "These are the figures of the magnetic order that is given, and can change much with that order. The plasma energy and colour can be far off if the moments are false.", "The lowest plasmon is taken as the first energy at which ε₁ rises through zero with an ε₂ under 2, or under 5 if that zero is sharp. The strongest peak of energy loss can lie far higher.", "The remaining notes are on the crystal's structure and ground state.", "r²SCAN+U can choose the wrong magnetic order, or give one to a crystal that really has none."], "caution": "The crystal's structure or ground state is in some doubt; see the notes after the results.", "values": {"unscreened_plasma_energy_of_free_electrons_eV": 2.17, "least_unscreened_plasma_energy_over_polarisations_eV": 2.02, "polarisation_of_plasmon_and_onset": "across c", "lowest_plasmon_eV": 4.07, "interband_onset_eV": null, "width_of_clear_window_above_plasmon_eV": 0.0, "reflectance_percent": {"450 nm": 24, "550 nm": 25, "633 nm": 22, "650 nm": 22}, "permittivity_at_633_nm": {"ε1": 3.0, "ε2": 4.4}, "dip_in_reflectance": {"wavelength_nm": 650, "reflectance_percent": 22}, "interband_ε2": {"0.5 eV": 37, "0.75 eV": 21, "1 eV": 9.6, "1.25 eV": 7.2, "1.5 eV": 5.8, "2 eV": 4.6, "3 eV": 9.3, "5 eV": 2.0}, "colour_CIELAB": {"L*": 56, "a*": 2, "b*": -2, "C*": 3}, "sunlight_absorbed_by_an_opaque_piece_percent": 64, "daylight_through_a_10_nm_film_percent": 61, "width_of_hyperbolic_range_eV": 0.0, "absorption_of_a_small_sphere_in_water_um2_per_um3": {"400 to 700 nm": 18, "700 to 1350 nm": 16}, "mean_interband_ε2_from_800_to_2500_nm": 15}, "structure": {"cell": {"a": 5.614, "c": 6.894}, "sites": [["Ba", "1a", 0, 0, 0], ["Ba", "2d", "1/3", "2/3", 0.3326], ["Zn", "1b", 0, 0, 0.5], ["Fe", "2d", "1/3", "2/3", 0.8293], ["O", "3e", 0.5, 0, 0], ["O", "6i", 0.1743, 0.8257, 0.6777]], "relaxed_in": "r²SCAN+U (U = 2.5 eV on Fe)", "starting_structure": "a calculated one from the Alexandria database"}, "ground_state": {"method": "r²SCAN+U", "program": "dft", "energy_above_hull_meV_per_atom": 84, "magnetic_order": "ferromagnetic"}, "notes_on_the_results": {"notes": ["The free electrons' plasma energy is 2.17 eV (2.2 across c and 2.0 along c). The plasmon is given for light polarised across c, where the crystal conducts best. That polarisation's ε₁ first rises through zero at 0.36 eV, but with an ε₂ of 41 that is too damped to count as a plasmon. The lowest zero that is sharp, or has little loss, is the plasmon at 4.07 eV. By axis, the lowest plasmons are: 4.07 eV (a zero at 0.36 eV is too damped) across c and none under 8 eV (a zero at 0.31 eV is too damped) along c.", "Up to 8 eV, the mean ε₂ of the transitions between bands has local peaks of 38 at 0.5 eV, 9.1 at 3.1 eV, 2.0 at 4.9 eV and 1.7 at 6.5 eV. For light polarised across c, the ε₂ of the transitions between bands is already over 1 at 0.3 eV, the lowest energy that is looked at, so no onset is given. It is over 1 at the plasmon, so no clear window, in which it would stay under 1, opens there.", "Between 0.5 and 5 eV, a small sphere of it in water absorbs with its most prominent peak at 3.66 eV, where its cross-section for each volume is 82 μm² per μm³ and ε is −1.5 + 3.4i for the polarisation that absorbs most. The sphere's plasmon needs ε₁ near −3.5 and a small ε₂.", "From 1.37 eV to 1.58 eV, ε₁ is negative for one polarisation and positive for another, and that is the widest of several such stretches. But to count as hyperbolic it has to be larger in size than ε₂ in both, and no such range is 0.05 eV wide. Within that stretch it comes nearest at 1.50 eV, where ε is 0.62 + 5.7i across c and −0.73 + 6.2i along c.", "The remaining notes are on the crystal's structure and ground state.", "The crystal comes out as a metal with its U, which suits insulators: a U favours moments, and an order of charges or orbitals that would open a gap can be missed."]}, "run_times": {"this_property": ["r²SCAN+U single point with independent-particle optics (15 atoms, 525 k-points, 153 bands, k·p interpolation between the k-points, spin-polarised): 76 s on 16 vCPUs (AMD EPYC)."]}}